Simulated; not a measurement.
{"formula": "CsFeRuAs2", "space_group": "I-4m2", "property": "band gap", "method": {"name": "HSE06, without phonons or spin–orbit coupling", "program": "dft", "known_error": "In our tests HSE06 closed several narrow gaps, of up to 0.3 eV, and an optical one of 0.75 eV. A zero can also be false where the real crystal has a lower symmetry."}, "notes": ["The run keeps the crystal's symmetry, so it could miss a gap that needs orbitals or charges to order.", "The remaining notes are on the crystal's structure and ground state.", "r²SCAN puts the magnetic metals Cr, Fe and Co too low in energy beside many of their compounds, so one that has been made can seem unstable, most of all where that element is among its competing phases.", "r²SCAN can give a metal moments that are too large, or that the real one lacks, and can choose the wrong order."], "caution": "The crystal's structure or ground state is in some doubt; see the notes after the results.", "structure": {"cell": {"a": 3.895, "c": 15.407}, "sites": [["Cs", "2a", 0, 0, 0], ["Fe", "2c", 0, 0.5, 0.25], ["Ru", "2d", 0, 0.5, 0.75], ["As", "4e", 0, 0, 0.3432]], "relaxed_in": "r²SCAN", "starting_structure": "a calculated one from the Open Quantum Materials Database"}, "values": {"band_gap_eV": 0.0}, "ground_state": {"method": "r²SCAN", "program": "dft", "energy_above_hull_meV_per_atom": 42, "band_gap_eV": 0.0, "magnetic_order": "antiferromagnetic"}, "notes_on_the_results": {"notes": ["The remaining notes are on the crystal's structure and ground state.", "Against the structure on which the magnetic orders were first compared, the lowest one's relaxation strains the crystal by up to 1.6%."]}, "run_times": {"this_property": ["HSE06 single point with band energies (10 atoms, 75 k-points, bands at 10 k-points, spin-polarised): 3.3 min on 16 vCPUs (Intel Xeon).", "HSE06 single point (10 atoms, 75 k-points, spin-polarised): 83 s on 16 vCPUs (Intel Xeon).", "Together these used 75 vCPU-minutes."]}}